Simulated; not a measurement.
{"formula": "Ti5Pd6Al", "space_group": "Cmmm", "property": "relaxed structure and formation energy", "method": {"name": "r²SCAN", "program": "dft", "known_error": "On alloys and other crystals with few anions or none in our tests, it missed measured formation enthalpies by 0.05 eV per atom and volumes by 1.5% on average. Its competing phases and elements may have used any of our builds. Put on one zero, their energies agreed within 0.13 meV per atom in nine of ten, but about one magnetic run in fifty ended in another state."}, "notes": ["A learned potential took the relaxation's first steps, and DFT finished it. No distortion of lower symmetry was looked for, except any that an order of spins or orbitals brings, so the crystal may be unstable against one.", "The hull is built from a list of measured and predicted phases of these elements, in the same method. Most of those were relaxed by a learned potential and then loosely by DFT, which in a few left the potential's cell as it was.", "In our tests the cohesive energies of 22 transition metals missed by 0.4 eV per atom on average, and a compound carries its elements' errors in proportion.", "The states at the Fermi level are averaged over about 0.1 eV.", "A label such as Ti1 counts that element's sites, in the structure's order.", "The formation energy is relative to ω-Ti (lower in r²SCAN than its usual form), fcc Pd (ferromagnetic in r²SCAN, unlike the real metal; the moments lower that metal by about 10 meV per Pd atom) and fcc Al.", "r²SCAN can give a metal moments that are too large, or that the real one lacks, and can choose the wrong order."], "caution": "Some of these results are doubtful; see the notes after them.", "values": {"formation_energy_eV_per_atom": -0.603, "energy_above_hull_meV_per_atom": 24, "cohesive_energy_eV_per_atom": 4.9, "band_gap_eV": 0.0, "states_at_fermi_level_per_eV_per_atom": 0.77, "unenhanced_sommerfeld_coefficient_mJ_per_K2_per_mol_of_atoms": 1.82, "density_g_per_cm3": 8.19, "volume_Å3_per_atom": 15.3, "magnetic_order": "ferrimagnetic", "kind_of_order_is_decided_in_this_method": false, "net_moment_μB_per_formula_unit": 0.76, "dimensions_of_bonding": 3, "is_polar": false, "nearest_neighbours_Å": {"Pd–Al": 2.68, "Ti–Pd": 2.72}, "neighbours": {"Ti1": "8 Pd (4 at 2.77 and 4 at 2.82 Å) and 4 Ti at 2.86 Å [cuboctahedron]", "Ti2": "8 Pd (4 at 2.76, 2 at 2.77 and 2 at 2.85 Å) and 4 Ti (2 at 2.83 and 2 at 2.86 Å) [cuboctahedron]", "Ti3": "8 Pd (2 at 2.72 and 6 at 2.74 Å), 2 Ti at 2.80 Å and 2 Al at 2.87 Å [cuboctahedron]", "Pd1": "2 Al at 2.68 Å, 6 Ti (2 at 2.72, 2 at 2.82 and 2 at 2.85 Å) and 4 Pd at 2.84 Å [cuboctahedron]", "Pd2": "7 Ti (3 at 2.74, 2 at 2.76 and 2 at 2.77 Å), 1 Al at 2.75 Å and 4 Pd (2 at 2.84 and 2 at 2.86 Å) [cuboctahedron]", "Al": "8 Pd (4 at 2.68 and 4 at 2.75 Å) and 4 Ti at 2.87 Å [cuboctahedron]"}, "lowest_mixture_of_other_formulas": [{"formula": "Ti2Pd3", "space_group": "Cmcm", "share_of_atoms": 0.417, "formation_energy_eV_per_atom": -0.616, "structure_is_from": "the Materials Project"}, {"formula": "Pd2TiAl", "space_group": "Fm-3m", "share_of_atoms": 0.333, "formation_energy_eV_per_atom": -0.774, "structure_is_from": "the Materials Project"}, {"formula": "Ti2Pd", "space_group": "I4/mmm", "share_of_atoms": 0.25, "formation_energy_eV_per_atom": -0.453, "structure_is_from": "the Materials Project"}], "energy_above_that_mixture_meV_per_atom": 24}, "structure": {"cell": {"a": 4.009, "b": 12.137, "c": 7.545}, "sites": [["Ti", "2a", 0, 0, 0], ["Ti", "4i", 0, 0.3324, 0], ["Ti", "4j", 0, 0.3308, 0.5], ["Pd", "4l", 0, 0.5, 0.2637], ["Pd", "8n", 0, 0.1659, 0.2516], ["Al", "2d", 0, 0, 0.5]], "relaxed_in": "r²SCAN", "before_relaxation": {"source": "a calculated one from the Alexandria database", "space_group": "Cmmm", "cell": {"a": 4.043, "b": 12.207, "c": 7.553}, "sites": [["Ti", "2a", 0, 0, 0], ["Ti", "4i", 0, 0.3319, 0], ["Ti", "4j", 0, 0.3319, 0.5], ["Pd", "4l", 0, 0.5, 0.2611], ["Pd", "8n", 0, 0.1662, 0.2531], ["Al", "2d", 0, 0, 0.5]]}}, "notes_on_the_results": {"notes": ["Another structure of this formula, one from Alexandria in space group Immm, lies 11 meV per atom below the crystal. That structure has a formation energy of −0.614 eV per atom and 15.3 Å³ per atom, and is listed with 12 atoms in its primitive cell. On its own mesh of k-points, that structure's gap is zero in r²SCAN.", "The magnetic order is undecided, since the lowest states are too close to rank with confidence."]}, "run_times": {"relaxation_and_ground_state": ["The learned potential PET-MAD, first guess at the structure, which DFT may not use (12 atoms): 15 s on 4 vCPUs (Intel Xeon).", "r²SCAN single point, 2 runs (12 atoms): 16 s (240 k-points, light settings) and 20 s (48 k-points, spin-polarised) on 4 vCPUs (Intel Xeon).", "r²SCAN single point, 27 runs (spin-polarised): from 11 s (12 atoms, 240 k-points, light settings) to 3.5 min (24 atoms, 252 k-points) on 16 vCPUs, summing to 24 min.", "r²SCAN relaxation, 4 runs (spin-polarised): from 20 s (12 atoms, 216 k-points, 6 steps) to 2.0 min (24 atoms, 120 k-points, 6 steps) on 16 vCPUs, summing to 3.7 min.", "r²SCAN single point, 8 runs (24 atoms, spin-polarised, light settings): from 72 s to 3.6 min (both of those: 160 k-points) on 16 vCPUs, summing to 17 min.", "r²SCAN single point (48 atoms, 60 k-points, spin-polarised, light settings): 26 min on 32 vCPUs (Intel Xeon).", "r²SCAN single point, with its SCF unconverged (48 atoms, 60 k-points, spin-polarised, light settings): 11 min on 16 vCPUs (Intel Xeon).", "r²SCAN single point with band energies (12 atoms, 576 k-points, bands at 204 k-points, spin-polarised): 67 s on 16 vCPUs (Intel Xeon).", "Together these used 29 vCPU-hours."]}}